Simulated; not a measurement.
{"formula": "La6Sn2ON", "space_group": "Fm-3m", "property": "orbital make-up of the electronic states", "method": {"name": "r²SCAN+rVV10, with Löwdin's projections of the states", "program": "our DFT code", "known_error": "In our tests on 61 crystals, our DFT code and VASP agreed within 0.05 eV on a centre and 1 point on a share nine times in ten, but another choice of orbitals often changes a share by 10 to 60% of itself, and typically moves a centre by 0.1 eV, or by 0.3 for an early metal's d and 0.7 for a metal's p."}, "notes": ["Our DFT code projects the states on free atoms' orbitals, made orthogonal by Löwdin's method, and our own script averages over energy, so counts and shares are approximate.", "A shell's centre is the mean energy of the middle 80% of its filled states, over all its element's atoms, and its marks are the means around their 10% and 90% points. Its count includes its share of the bonds, so a formally empty shell has one too.", "What a shell has below the lowest energy that is counted, as in the 2s bands of N, O and F, is left out, so its count can be short.", "Energies are from the Fermi level, and states are counted down to −12 eV, or −17 for Sn 5s. A shell may have gaps between its marks, so its centre is a mean and needn't be a level. Weight in a distant band can pull a mark far out, and the centre too.", "Densities of states are of both spins, and are converged to about 5%, except beside narrow peaks and in dips. Those at the Fermi level are averaged over about 0.1 eV, so beside a steep edge they take in its tail.", "The rest of the states lies in shells that aren't named, such as most elements' outer s, or in no orbital, as between the atoms. Most metals' empty p shells aren't projected on, so their neighbours' counts and shares take in part of that weight.", "The d shell of La is wide enough to take in part of the neighbours' states, so its weight in the filled states and at the Fermi level can be too high.", "The f shell of La is empty in the free atom, so its count is mixed in from other states, and its weight in the filled states and at the Fermi level depends much on the projection.", "These states are calculated without spin–orbit coupling, which would split Sn 5p."], "structure": {"cell": {"a": 10.123}, "sites": [["La", "24e", 0.2518, 0, 0], ["Sn", "8c", 0.25, 0.25, 0.25], ["O", "4a", 0, 0, 0], ["N", "4b", 0.5, 0.5, 0.5]], "relaxed_in": "r²SCAN+rVV10", "starting_structure": "a calculated one from the Open Quantum Materials Database"}, "values": {"filled_shells": {"La 5d": {"electrons_per_atom": 2.0, "centre_eV": -2.07, "lower_mark_eV": -5.7, "upper_mark_eV": -0.3}, "La 4f": {"electrons_per_atom": 0.2, "centre_eV": -2.05, "lower_mark_eV": -4.9, "upper_mark_eV": -0.1}, "Sn 5s": {"electrons_per_atom": 1.4, "centre_eV": -7.32, "lower_mark_eV": -7.6, "upper_mark_eV": -6.9}, "Sn 5p": {"electrons_per_atom": 2.9, "centre_eV": -2.09, "lower_mark_eV": -2.9, "upper_mark_eV": -1.3}, "O 2p": {"electrons_per_atom": 4.7, "centre_eV": -5.48, "lower_mark_eV": -5.8, "upper_mark_eV": -4.0}, "N 2p": {"electrons_per_atom": 3.8, "centre_eV": -3.37, "lower_mark_eV": -4.4, "upper_mark_eV": -3.1}}, "states_at_the_fermi_level_per_eV_per_atom": 0.77, "mean_states_per_eV_per_atom_in_ranges_from_the_fermi_level": {"−1.5 to 0 eV": 0.38, "−0.3 to 0 eV": 0.59, "0 to 0.3 eV": 0.9, "0 to 1.5 eV": 1.12}, "shares_at_the_fermi_level_percent": {"La 5d": 74, "La 4f": 13, "Sn 5p": 7, "N 2p": 1, "O 2p": 1, "the rest": 4}, "states_at_the_fermi_level_per_eV_per_atom_of_its_element": {"La 5d": 0.95, "La 4f": 0.17, "Sn 5s": 0.012, "Sn 5p": 0.28, "O 2p": 0.046, "N 2p": 0.063}}, "ground_state": {"method": "r²SCAN+rVV10", "program": "our DFT code", "energy_above_hull_meV_per_atom": 0, "magnetic_order": "none"}, "notes_on_the_results": {"notes": ["Within 1.5 eV of the Fermi level the density of states, per eV and atom and averaged over about 0.1 eV, is highest (1.64) at +0.80 eV. Within 1.5 eV of the Fermi level it is lowest (0.16) at −1.25 eV."]}, "run_times": {"this_property": ["Our DFT code, r²SCAN+rVV10 single point with density of states (10 atoms, 6×6×6 k-mesh, 11×11×11 k-mesh for the density of states): 15 s on 16 vCPUs (AMD EPYC)."]}}